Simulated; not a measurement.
{"formula": "Na2LiNpCl8", "space_group": "P2/m", "property": "Bader charges", "method": {"name": "r²SCAN+U (U = 1 eV on Np), with Bader's analysis of the density", "program": "our DFT code", "known_error": "In our tests on over 100 crystals, our DFT code's and VASP's mean charges of an element differed by 0.01 e in the median, and by about 0.3 e at most, in perchlorates, where our DFT code's match a calculation with all the electrons."}, "notes": ["Sites are numbered by element in the order of the structure's list, and are given only where an element's atoms differ by 0.05 e or more.", "A Bader charge is not an oxidation state: in a salt it's usually smaller, and in an alloy it also counts how the atoms share the space.", "Our own script averages the atoms' charges, and gives any maximum of the density on a bond between two like atoms of a non-metal or metalloid to those atoms.", "The values leave out spin–orbit coupling.", "The remaining notes are on the crystal's structure and ground state.", "The ground state's moments on neptunium are the spins alone, without the orbital moments that spin–orbit coupling brings. The real moments on neptunium, and their order, may be quite different, or they may vanish.", "r²SCAN+U can choose the wrong magnetic order, or give one to a crystal that really has none."], "caution": "The crystal's structure or ground state is in some doubt; see the notes after the results.", "values": {"mean_charges_e": {"Na": 0.89, "Li": 0.92, "Np": 2.42, "Cl": -0.64}, "charges_of_unlike_sites_e": {"Cl1": -0.86, "Cl2": -0.61, "Cl3": -0.55}, "mean_basin_volumes_Å3": {"Na": 9.8, "Li": 4.2, "Np": 17.1, "Cl": 35.1}}, "structure": {"cell": {"a": 6.155, "b": 8.303, "c": 6.45, "beta": 95.74}, "sites": [["Na", "2i", 0, 0.2187, 0], ["Li", "1g", 0.5, 0, 0.5], ["Np", "1h", 0.5, 0.5, 0.5], ["Cl", "2m", 0.2441, 0, 0.2146], ["Cl", "2n", 0.2302, 0.5, 0.1721], ["Cl", "4o", 0.2781, 0.2846, 0.6548]], "relaxed_in": "r²SCAN+U (U = 1 eV on Np)", "starting_structure": "a calculated one from the Alexandria database"}, "ground_state": {"method": "r²SCAN+U", "program": "our DFT code", "energy_above_hull_meV_per_atom": 102, "magnetic_order": "ferromagnetic", "kind_of_order_is_decided_in_this_method": false}, "notes_on_the_results": {"notes": ["The basins leave out 2% of the cell, where the density is under 0.001 electrons per bohr³.", "The remaining notes are on the crystal's structure and ground state.", "The magnetic order is undecided, since the lowest states are too close to rank with confidence.", "The gap depends on the order: in r²SCAN+U and on the same k-points, another state, with opposed spins and no net moment, has a gap that is 0.06 eV wider."]}, "run_times": {"this_property": ["Our DFT code, r²SCAN+U single point with Bader charges (12 atoms, 128 k-points, spin-polarised): 37 s on 16 vCPUs (Intel Xeon)."]}}